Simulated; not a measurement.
{"formula": "LaCrO4F", "space_group": "C2/m", "property": "lattice thermal conductivity", "of": {"temperature_K": 600}, "method": {"name": "the phonons' Boltzmann equation by relaxation times, with three-phonon and isotope scattering, and wave-like tunnelling between branches, on forces from r²SCAN", "program": "The DFT code and phono3py 4.13, with our own scripts for the force constants", "known_error": "In our tests near 300 K, some in PBEsol, crystals that were too anharmonic for this method or had imaginary modes came out at 0.3 to 4 times the measured value."}, "notes": ["The crystal is taken as perfectly ordered, and any mixing of its elements on one kind of site, as in a solid solution, would usually lower the conductivity, and greatly if their masses differ widely.", "An element's sites are numbered in the order in which the structure lists them.", "Wavevectors q are in the reciprocal axes of the conventional cell.", "The remaining notes are on the crystal's structure and ground state.", "In a chromate or an alkali metal's vanadate, the gap in r²SCAN can be too wide, as four were by 15 to 23% in our tests."], "caution": "Some of these results are doubtful; see the notes after them.", "values": {"conductivity_W_per_m_K": null}, "structure": {"cell": {"a": 9.656, "b": 7.538, "c": 6.864, "beta": 105.72}, "sites": [["La", "4i", 0.2074, 0, 0.1159], ["Cr", "4i", 0.3517, 0, 0.7281], ["O", "4i", 0.2624, 0, 0.4926], ["O", "4i", 0.4778, 0, 0.2511], ["O", "8j", 0.1924, 0.3269, 0.1502], ["F", "4i", 0.0183, 0, 0.8203]], "relaxed_in": "r²SCAN", "starting_structure": "a calculated one from the Alexandria database"}, "ground_state": {"method": "r²SCAN", "program": "dft", "energy_above_hull_meV_per_atom": 11, "magnetic_order": "none"}, "notes_on_the_results": {"notes": ["The conductivity isn't settled, since the fitted force constants give imaginary phonons, among them one of 13i cm⁻¹ at q = (2/5, 0, 0) (in the Brillouin zone of C2/m), moving the atoms mostly along b, with 36% of its kinetic energy on La, 33% on O (15% on O3 and 13% on O2), 17% on F and 14% on Cr, so the crystal may be unstable at 0 K in this method, though the error from the fit or the k-points can be as large in a soft mode.", "With the imaginary modes simply left out, phono3py gives 1.0 W/(m K) at 600 K, as a mean over directions, with principal values from 0.93 to 1.1. That is by relaxation times and tunnelling, and without four-phonon scattering. It may be far off, and counts as no value. In our test in DFT, five real crystals with modes of up to 110i cm⁻¹ came out at 0.3 to 1.9 times their measured conductivities.", "A separate calculation of its harmonic spectrum, by frozen waves, found no imaginary mode at its own wavevectors."]}, "run_times": {"this_property": ["Drawing of randomly displaced supercells: 2 s on 4 vCPUs (AMD EPYC).", "r²SCAN single point, 56 runs: from 9 s (42 atoms, 12 k-points) to 19 s (70 atoms, 9 k-points) on 16 vCPUs, summing to 11 min.", "r²SCAN single point, 48 runs: from 10 s (56 atoms, 2 k-points) to 27 s (56 atoms, 4 k-points) on 4 vCPUs (AMD EPYC), summing to 17 min.", "r²SCAN DFPT permittivity and Born charges with their ground state (14 atoms, 60 k-points, further k-points of its own for the field's response): 14 s on 16 vCPUs (AMD EPYC).", "phono3py, harmonic phonons, after a fit of force constants to given forces (14 atoms, 630 q-points): 67 s on 16 vCPUs (AMD EPYC).", "phono3py, phonon Boltzmann transport by relaxation times with three-phonon scattering, after a fit of force constants to given forces (14 atoms, 630 q-points): 4.2 min on 16 vCPUs (AMD EPYC).", "Together these used 5.6 vCPU-hours."]}}